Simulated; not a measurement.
{"formula": "SrSeO4", "space_group": "P2_1/c", "property": "electronic permittivity and Born charges", "method": {"name": "HSE06 perturbation theory, with the ions held, on the structure from r²SCAN", "program": "dft", "known_error": "In our tests of HSE06 on 19 crystals without moments, the electronic permittivity was typically 2% from the measured one, and at worst 35% too low."}, "notes": ["Those differ slightly, which adds to the error of any difference between the runs, and can by itself fail a check.", "The indices and the reflectance, at normal incidence, hold well below the gap and above the vibrations, and the polarisability is by Clausius and Mossotti's relation. A single permittivity is a mean over directions, and the single index and the reflectance follow from the mean electronic permittivity. The principal indices are listed lowest first, and the birefringence is their spread.", "Tensors have x along a and y in the plane of a and b, and a Born tensor is that of the atom at its site's listed position, with a row for each direction of the field. An element's sites are numbered in the structure's order.", "The structure's stability wasn't tested in HSE06.", "The remaining notes are on the crystal's structure and ground state.", "The gap in r²SCAN is typically 20 to 30% too narrow, by our tests."], "caution": "Some of these results are doubtful; see the notes after them.", "values": {"electronic_permittivity": 2.77, "refractive_index": 1.66, "principal_refractive_indices": [1.648, 1.652, 1.692], "birefringence": 0.044, "reflectance_below_the_gap": 0.062, "electronic_polarisability_Å3_per_formula_unit": 7.74, "electronic_permittivity_tensor": [[2.86, 0, 0.01], [0, 2.71, 0], [0.01, 0, 2.73]], "born_charges_e": [{"site": "Sr", "mean": 2.65, "tensor": [[2.69, 0.29, 0], [-0.01, 2.64, -0.08], [-0.03, -0.18, 2.62]]}, {"site": "Se", "mean": 3.3, "tensor": [[3.53, -0.14, -0.04], [-0.03, 3.2, 0.12], [-0.02, 0.08, 3.18]]}, {"site": "O1", "mean": -1.53, "tensor": [[-1.45, -0.42, -0.14], [-0.43, -1.76, -0.15], [-0.12, -0.09, -1.39]]}, {"site": "O2", "mean": -1.49, "tensor": [[-1.65, -0.33, 0.1], [-0.44, -1.8, 0.12], [0.11, 0.19, -1.01]]}, {"site": "O3", "mean": -1.48, "tensor": [[-1.6, 0.24, 0.35], [0.18, -1.21, -0.34], [0.38, -0.25, -1.63]]}, {"site": "O4", "mean": -1.45, "tensor": [[-1.52, 0.08, -0.28], [0.12, -1.07, 0.3], [-0.33, 0.32, -1.77]]}]}, "structure": {"cell": {"a": 6.871, "b": 7.355, "c": 8.665, "beta": 127.03}, "sites": [["Sr", "4e", 0.1787, 0.1567, 0.2795], ["Se", "4e", 0.3085, 0.665, 0.1935], ["O", "4e", 0.1165, 0.6621, 0.6148], ["O", "4e", 0.1913, 0.5047, 0.2469], ["O", "4e", 0.3287, 0.6099, 0.0194], ["O", "4e", 0.4108, 0.2152, 0.1241]], "relaxed_in": "r²SCAN", "starting_structure": "a measured one from the Crystallography Open Database"}, "ground_state": {"method": "r²SCAN", "program": "dft", "energy_above_hull_meV_per_atom": 0, "magnetic_order": "none"}, "notes_on_the_results": {"notes": ["The field's k-mesh was a little too coarse. So HSE06's response is corrected by two thirds of the change that r²SCAN shows from that mesh to a converged one, since HSE06's electronic permittivity changed by about that share in our tests. Uncorrected, the mean electronic permittivity is 2.76."]}, "run_times": {"this_property": ["HSE06 single point (24 atoms, 8 k-points): 15 s on 16 vCPUs (AMD EPYC).", "HSE06 DFPT permittivity and Born charges with their ground state (24 atoms, 8 k-points): 9.5 min on 16 vCPUs (AMD EPYC).", "r²SCAN DFPT permittivity and Born charges with their ground state (24 atoms, 8 k-points): 60 s on 16 vCPUs (AMD EPYC).", "r²SCAN DFPT permittivity and Born charges with their ground state (24 atoms, 36 k-points, further k-points of its own for the field's response): 16 s on 16 vCPUs (AMD EPYC).", "Together these used 2.9 vCPU-hours."]}}